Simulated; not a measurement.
{"material": "amorphous Ge₀.₆Si₀.₄O₂ on Si", "family": "amorphous insulators on silicon, germanium and other cubic channels", "design": {"channel": "Si", "host": "Ge", "guest": "Si", "share": 0.4, "nitrogen": 0}, "what": "one cell of amorphous Ge₀.₆Si₀.₄O₂", "formula": "Ge23O76Si15", "method": "Quenched from the melt with the learned potential PET-MAD, which also gave the vibrations, and relaxed with its cell in r²SCAN (our DFT code). The gap with vibrations is from one snapshot, so its difference from the gap at rest is noisy. A gap is at Γ. It passes over one filled level for every 20 anions, and up to as many empty ones that are spread over fewer than ten atoms. The optical permittivity is from r²SCAN in VASP.", "check_against_measurements": {"summary": "This method failed its check, against internal photoemission from one group on 12 channels and photoemission from seven groups on silicon. Between channels, a change in the insulator's conduction edge over the channel's valence edge was 0.68 eV off (root mean square), where 0.5 was allowed and predicting no change gives 0.70. A change of insulator was 0.69 eV off for electrons, against 0.64, and 0.87 for holes, against 0.92. Without silica, both were about twice as far off as predicting no change. Against internal photoemission, the conduction edges of insulators other than silica lay 0.5 eV too low on silicon, on average, and 0.5 eV too high on germanium. Barriers for holes were 0.7 eV too high on average, and Al₂O₃'s and HfO₂'s on silicon 0.9 to 2.3 eV too high. Nine of the alloy channels weren't compared, SiGe among them. The channel's gap, which the barrier for electrons subtracts, is unchecked, as are the density, the permittivity and the bonds.", "properties": {}}, "caveats": ["By our own rule, a cell is partly crystallised if its cations' strongest Bragg peak is over half a perfect crystal's. Glassy ones have 0.15 to 0.4 of it, and some lie between.", "The hybrid's gaps of these glasses can miss those of real films by about 2 eV either way. Silica's is 9.9 eV against a measured 8.9 (Afanas'ev and Stesmans, 2000)."], "quench_ps": 14.7, "partly_crystallised": false, "density_g_cm3": 3.258, "optical_permittivity_zz": 2.476, "gap_ev": {"r2scan": 4.374, "hse06": 5.614, "dielectric_dependent_pbe0": 8.058, "dielectric_dependent_pbe0_with_vibrations": 7.404}, "cations": {"Ge": {"anions_around": 4.0, "median_bond_angstrom": 1.747}, "Si": {"anions_around": 4.0, "median_bond_angstrom": 1.622}}, "largest_force_left_ev_angstrom": 0.047, "structure_from_learned_potential": {"lattice_angstrom": [[11.912, 0.0, 0.0], [0.0, 11.912, 0.0], [0.0, 0.0, 11.912]], "sites_fractional": [["O", 0.4294, 0.4094, 0.6664], ["O", 0.6098, 0.364, 0.1581], ["O", 0.0104, 0.142, 0.0649], ["Si", 0.758, 0.9045, 0.0463], ["Ge", 0.103, 0.1137, 0.9554], ["O", 0.7709, 0.8762, 0.6962], ["O", 0.7684, 0.3369, 0.3124], ["Ge", 0.9397, 0.9431, 0.874], ["Ge", 0.3321, 0.7573, 0.2914], ["O", 0.8444, 0.0668, 0.2991], ["Ge", 0.2943, 0.3632, 0.6878], ["O", 0.2262, 0.0152, 0.7824], ["O", 0.7791, 0.6554, 0.7427], ["Ge", 0.1745, 0.1365, 0.7184], ["Ge", 0.5537, 0.8248, 0.6124], ["Ge", 0.9101, 0.3261, 0.3509], ["Si", 0.0484, 0.1659, 0.4726], ["O", 0.1921, 0.7514, 0.5697], ["Ge", 0.8836, 0.3649, 0.8613], ["O", 0.6003, 0.255, 0.9469], ["O", 0.6543, 0.7643, 0.5261], ["O", 0.4397, 0.691, 0.9878], ["Si", 0.2387, 0.4893, 0.0979], ["Si", 0.9206, 0.9852, 0.3794], ["O", 0.8989, 0.6373, 0.2769], ["O", 0.9253, 0.2284, 0.4615], ["O", 0.5005, 0.4743, 0.9816], ["Ge", 0.6597, 0.6243, 0.4829], ["O", 0.4748, 0.7781, 0.2655], ["Si", 0.714, 0.047, 0.2632], ["O", 0.6006, 0.6215, 0.1256], ["O", 0.0239, 0.6437, 0.4606], ["O", 0.1223, 0.2625, 0.4116], ["O", 0.2252, 0.589, 0.0058], ["O", 0.5725, 0.5674, 0.5844], ["Si", 0.2808, 0.2483, 0.0783], ["Si", 0.7058, 0.2812, 0.2054], ["O", 0.1646, 0.4974, 0.2163], ["O", 0.2554, 0.8367, 0.9549], ["O", 0.5909, 0.5861, 0.3587], ["O", 0.3622, 0.4984, 0.1661], ["O", 0.4498, 0.9873, 0.3995], ["O", 0.9368, 0.0174, 0.7448], ["Ge", 0.2998, 0.7164, 0.0247], ["O", 0.2882, 0.9505, 0.5551], ["O", 0.8181, 0.4932, 0.8906], ["O", 0.0893, 0.1338, 0.5983], ["O", 0.2646, 0.7461, 0.1634], ["O", 0.8705, 0.9634, 0.5037], ["O", 0.973, 0.3842, 0.7448], ["Si", 0.9161, 0.584, 0.4026], ["Si", 0.3178, 0.9838, 0.4252], ["O", 0.5754, 0.9671, 0.5808], ["O", 0.7926, 0.2497, 0.8387], ["O", 0.652, 0.8662, 0.9685], ["O", 0.8028, 0.5952, 0.4784], ["O", 0.279, 0.1124, 0.4063], ["O", 0.6593, 0.9861, 0.3705], ["O", 0.9134, 0.8002, 0.8493], ["Ge", 0.2902, 0.5003, 0.2997], ["Ge", 0.2502, 0.2443, 0.3469], ["O", 0.0693, 0.9718, 0.9343], ["Ge", 0.5808, 0.9353, 0.8594], ["O", 0.2718, 0.8782, 0.35], ["O", 0.9294, 0.8656, 0.3141], ["O", 0.2393, 0.144, 0.0009], ["O", 0.0889, 0.1881, 0.8279], ["O", 0.6587, 0.0612, 0.844], ["O", 0.4226, 0.7771, 0.5589], ["O", 0.7065, 0.974, 0.1506], ["O", 0.9523, 0.4546, 0.4004], ["O", 0.4412, 0.9748, 0.889], ["Ge", 0.3136, 0.9153, 0.8452], ["Ge", 0.5289, 0.3429, 0.038], ["Ge", 0.8336, 0.9986, 0.6398], ["Si", 0.8526, 0.7692, 0.7302], ["O", 0.2226, 0.3667, 0.0418], ["O", 0.6555, 0.3528, 0.5578], ["Ge", 0.5719, 0.4365, 0.6472], ["Si", 0.5641, 0.0238, 0.4579], ["O", 0.0396, 0.0497, 0.3988], ["Ge", 0.5895, 0.6882, 0.2538], ["O", 0.0694, 0.5954, 0.7059], ["Ge", 0.8444, 0.7689, 0.2421], ["O", 0.8315, 0.7997, 0.0986], ["O", 0.3119, 0.6292, 0.3679], ["O", 0.5607, 0.8274, 0.7591], ["Ge", 0.0625, 0.6884, 0.5929], ["O", 0.9677, 0.3506, 0.9808], ["O", 0.1801, 0.4074, 0.599], ["Ge", 0.1002, 0.4534, 0.7188], ["O", 0.5921, 0.2319, 0.7291], ["O", 0.317, 0.8158, 0.7395], ["O", 0.9879, 0.3052, 0.2273], ["O", 0.7687, 0.1288, 0.6247], ["O", 0.2954, 0.216, 0.6897], ["O", 0.8402, 0.9842, 0.9732], ["O", 0.9492, 0.7714, 0.6342], ["Si", 0.6635, 0.1993, 0.8427], ["O", 0.6487, 0.1636, 0.2429], ["O", 0.6399, 0.6292, 0.9124], ["O", 0.7058, 0.7704, 0.2895], ["Ge", 0.9393, 0.2648, 0.0961], ["Si", 0.7206, 0.5631, 0.8266], ["Ge", 0.6508, 0.2102, 0.5952], ["O", 0.794, 0.2503, 0.1052], ["O", 0.4145, 0.2597, 0.0694], ["O", 0.3194, 0.3746, 0.3743], ["Si", 0.3013, 0.8228, 0.6058], ["O", 0.5696, 0.157, 0.4864], ["O", 0.6479, 0.4636, 0.7685], ["O", 0.2455, 0.2177, 0.2055], ["O", 0.2196, 0.4219, 0.8047], ["Si", 0.543, 0.6032, 0.004]]}, "structure_after_r2scan": {"lattice_angstrom": [[11.899, -0.201, -0.22], [-0.201, 11.765, 0.091], [-0.22, 0.091, 12.049]], "sites_fractional": [["O", 0.4216, 0.411, 0.6548], ["O", 0.6271, 0.3673, 0.144], ["O", 0.0218, 0.1491, 0.0692], ["Si", 0.7544, 0.9086, 0.051], ["Ge", 0.1068, 0.1141, 0.9615], ["O", 0.7704, 0.878, 0.6886], ["O", 0.778, 0.3392, 0.3071], ["Ge", 0.9311, 0.9493, 0.8809], ["Ge", 0.3308, 0.7588, 0.2805], ["O", 0.8459, 0.0725, 0.3035], ["Ge", 0.2901, 0.3632, 0.6922], ["O", 0.2155, 0.0026, 0.7759], ["O", 0.7731, 0.6567, 0.7412], ["Ge", 0.1725, 0.1337, 0.7249], ["Ge", 0.5578, 0.8212, 0.6118], ["Ge", 0.9191, 0.3304, 0.351], ["Si", 0.057, 0.1688, 0.4758], ["O", 0.1919, 0.744, 0.5705], ["Ge", 0.8801, 0.3699, 0.8688], ["O", 0.588, 0.249, 0.9399], ["O", 0.6536, 0.7661, 0.5221], ["O", 0.4378, 0.6898, 0.9823], ["Si", 0.2433, 0.4829, 0.093], ["Si", 0.9217, 0.9901, 0.3852], ["O", 0.8923, 0.6383, 0.2787], ["O", 0.9371, 0.2332, 0.4619], ["O", 0.4969, 0.4718, 0.9792], ["Ge", 0.6529, 0.6253, 0.4775], ["O", 0.4727, 0.7812, 0.2511], ["Si", 0.7146, 0.0488, 0.2655], ["O", 0.6003, 0.624, 0.1226], ["O", 0.0075, 0.6594, 0.4681], ["O", 0.1397, 0.2625, 0.4185], ["O", 0.2232, 0.5816, 0.0001], ["O", 0.5696, 0.5698, 0.5811], ["Si", 0.2883, 0.2416, 0.0834], ["Si", 0.7146, 0.2807, 0.2006], ["O", 0.1715, 0.4851, 0.2085], ["O", 0.2504, 0.8286, 0.9435], ["O", 0.5765, 0.5874, 0.3553], ["O", 0.3679, 0.5041, 0.162], ["O", 0.4532, 0.9762, 0.3949], ["O", 0.9288, 0.029, 0.7547], ["Ge", 0.2987, 0.7119, 0.0183], ["O", 0.2931, 0.9436, 0.5467], ["O", 0.8145, 0.4971, 0.8927], ["O", 0.0891, 0.1319, 0.6027], ["O", 0.2618, 0.7458, 0.1521], ["O", 0.8779, 0.9736, 0.5102], ["O", 0.9693, 0.3832, 0.7564], ["Si", 0.9083, 0.5865, 0.4048], ["Si", 0.3216, 0.978, 0.419], ["O", 0.5779, 0.9664, 0.5796], ["O", 0.7857, 0.2537, 0.844], ["O", 0.6462, 0.8674, 0.9732], ["O", 0.7924, 0.5866, 0.4725], ["O", 0.2926, 0.1101, 0.4037], ["O", 0.6622, 0.9887, 0.3736], ["O", 0.8997, 0.8057, 0.8561], ["Ge", 0.2986, 0.4988, 0.2928], ["Ge", 0.2591, 0.2419, 0.346], ["O", 0.0647, 0.9719, 0.9412], ["Ge", 0.5783, 0.9313, 0.8578], ["O", 0.2696, 0.8754, 0.3402], ["O", 0.9237, 0.8689, 0.3232], ["O", 0.247, 0.1347, 0.0067], ["O", 0.0963, 0.1888, 0.8336], ["O", 0.6579, 0.0593, 0.841], ["O", 0.4242, 0.7703, 0.559], ["O", 0.7061, 0.9747, 0.1548], ["O", 0.9574, 0.4613, 0.4035], ["O", 0.4406, 0.9721, 0.8824], ["Ge", 0.311, 0.9103, 0.8384], ["Ge", 0.5324, 0.3399, 0.034], ["Ge", 0.8334, 0.0069, 0.6408], ["Si", 0.8497, 0.7729, 0.7324], ["O", 0.2317, 0.3584, 0.038], ["O", 0.6495, 0.3572, 0.5601], ["Ge", 0.5659, 0.4378, 0.6452], ["Si", 0.566, 0.0218, 0.4561], ["O", 0.0449, 0.0532, 0.4012], ["Ge", 0.5837, 0.6887, 0.2481], ["O", 0.0671, 0.5921, 0.7075], ["Ge", 0.8403, 0.7715, 0.2456], ["O", 0.8279, 0.8037, 0.1037], ["O", 0.3127, 0.6299, 0.3589], ["O", 0.5651, 0.8232, 0.7577], ["Ge", 0.0581, 0.6915, 0.5996], ["O", 0.9665, 0.3593, 0.9889], ["O", 0.166, 0.395, 0.6085], ["Ge", 0.0981, 0.4501, 0.7257], ["O", 0.5869, 0.228, 0.7245], ["O", 0.3244, 0.8131, 0.7347], ["O", 0.9966, 0.3072, 0.2329], ["O", 0.7678, 0.1361, 0.6198], ["O", 0.2961, 0.2151, 0.7037], ["O", 0.8371, 0.991, 0.9793], ["O", 0.9546, 0.7766, 0.6501], ["Si", 0.6571, 0.1985, 0.8411], ["O", 0.6496, 0.165, 0.2404], ["O", 0.6387, 0.6301, 0.9124], ["O", 0.7028, 0.7696, 0.2913], ["Ge", 0.9468, 0.2665, 0.1015], ["Si", 0.7153, 0.5651, 0.8276], ["Ge", 0.6463, 0.2119, 0.5941], ["O", 0.802, 0.2414, 0.1084], ["O", 0.4226, 0.2567, 0.0846], ["O", 0.3331, 0.3743, 0.3678], ["Si", 0.3054, 0.8165, 0.6024], ["O", 0.5666, 0.1569, 0.4824], ["O", 0.638, 0.4644, 0.7703], ["O", 0.2458, 0.2139, 0.2067], ["O", 0.226, 0.4287, 0.8063], ["Si", 0.5413, 0.6035, 0.0008]]}, "run_times": ["r²SCAN and HSE06 on the channel's crystal in our DFT code (8 atoms): 26 s on 16 vCPUs (Intel Xeon).", "melt, quench and vibrations of the glass with PET-MAD, 6 runs (114 atoms): 2,387 to 2,602 s each on 4 vCPUs (AMD EPYC).", "r²SCAN relaxation of the glass in our DFT code, 6 runs (114 atoms): 89 to 183 s each on 16 vCPUs (AMD EPYC).", "levels of the glass in our DFT code, once with HSE06 and twice with dielectric-dependent PBE0, 6 runs (114 atoms): 333 to 648 s each on 16 vCPUs (AMD EPYC, Intel Xeon).", "melt and quench of the insulator on the channel with PET-MAD, 10 runs (230 atoms): 925 to 3,990 s each on 16 vCPUs (AMD EPYC).", "r²SCAN relaxation of the stack in our DFT code, 10 runs (230 atoms): 112 to 563 s each on 16 vCPUs (AMD EPYC, Intel Xeon)."]}